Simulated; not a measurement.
{"formula": "RbCuO", "space_group": "I4/mmm", "property": "relaxed structure and formation energy", "method": {"name": "r²SCAN", "program": "dft", "known_error": "On oxides and halides in our tests, it missed measured formation enthalpies by 0.07 eV per atom and volumes by 1% on average. Its competing phases and elements may have used one too. Put on one zero, their energies agreed within 0.13 meV per atom in nine of ten, but about one magnetic run in fifty ended in another state."}, "notes": ["A learned potential took the relaxation's first steps, and DFT finished it. No distortion of lower symmetry was looked for, except any that an order of spins or orbitals brings, so the crystal may be unstable against one.", "The hull is built from a list of measured and predicted phases of these elements, in the same method. Most of those were relaxed by a learned potential and then loosely by DFT, which in a few left the potential's cell as it was.", "In our tests the cohesive energies of 22 transition metals missed by 0.4 eV per atom on average, and a compound carries its elements' errors in proportion.", "The formation energy is relative to bcc Rb, fcc Cu and O₂ molecules.", "r²SCAN binds monovalent Cu in oxides too weakly against divalent Cu and the metal, by about 0.1 eV for each Cu atom in our test against measurement. So it makes Cu₂O unstable against CuO and Cu, though the real one is stable.", "r²SCAN puts Cu's and Ag's filled d levels too high, so such a compound's gap is typically 0.8 to 1.5 eV too narrow, and can close."], "values": {"formation_energy_eV_per_atom": -1.06, "energy_above_hull_meV_per_atom": 0, "cohesive_energy_eV_per_atom": 3.55, "band_gap_eV": 1.49, "gap_is_direct": false, "least_direct_gap_eV": 1.51, "density_g_per_cm3": 4.19, "volume_Å3_per_atom": 21.79, "magnetic_order": "none", "dimensions_of_bonding": 3, "is_polar": false, "nearest_neighbours_Å": {"Cu–O": 1.82, "Rb–O": 2.85}, "neighbours": {"Rb": "4 O (2 at 2.85 and 2 at 2.93 Å) [RbO₄, with angles of 94, 99 and 168°]", "Cu": "2 O at 1.82 Å (180° apart) and 2 Cu at 2.57 Å", "O": "2 Cu at 1.82 Å (90° apart) and 4 Rb (2 at 2.85 and 2 at 2.93 Å) [OCu₂Rb₄ octahedron, angles 81 to 95°]"}, "shortest_distances_of_other_pairs_Å": {"Rb–Cu": 3.5, "Rb–Rb": 3.7}, "lowest_mixture_of_other_formulas": [{"formula": "Rb3Cu5O4", "space_group": "P2_1/c", "share_of_atoms": 0.667, "formation_energy_eV_per_atom": -0.938, "structure_is_from": "the Materials Project"}, {"formula": "Rb3CuO2", "space_group": "P2_1/c", "share_of_atoms": 0.333, "formation_energy_eV_per_atom": -1.137, "structure_is_from": "the Materials Project"}], "energy_above_that_mixture_meV_per_atom": -56}, "measured": ["Measured at an unlisted temperature: a = 9.541 Å and c = 5.812 Å (Fischer et al., Zeitschrift für anorganische und allgemeine Chemie 585, 75, 1990; COD 1536955). The relaxed volume is 1.2% smaller. In the measured cell, the relaxed fractional coordinates put every atom within 0.03 Å of its measured place.", "Measured: volume 22.04 Å³/atom (diffraction)."], "structure": {"cell": {"a": 9.477, "c": 5.822}, "sites": [["Rb", "8i", 0.3047, 0, 0], ["Cu", "8h", 0.3645, 0.3645, 0], ["O", "8j", 0.2286, 0.5, 0]], "relaxed_in": "r²SCAN", "before_relaxation": {"source": "a measured one from the Crystallography Open Database", "space_group": "I4/mmm", "cell": {"a": 9.541, "c": 5.812}, "sites": [["Rb", "8i", 0.3077, 0, 0], ["Cu", "8h", 0.3646, 0.3646, 0], ["O", "8j", 0.2303, 0.5, 0]]}}, "notes_on_the_results": {"notes": ["Another structure of this formula, one built by analogy with a form of CsCuO, in space group Cmcm, lies 6 meV per atom above the crystal.", "The relaxed crystal is itself among the listed phases, one from the Materials Project, and the Materials Project or the COD lists a sample in its space group.", "No moments survive from a start with parallel spins.", "The band gap is indirect, from the zone-boundary point k = (1, 0, 0) to Γ. The least direct gap lies at Γ. Here k is in the reciprocal axes of the conventional cell."]}, "run_times": {"relaxation_and_ground_state": ["r²SCAN single point, 2 runs (12 atoms): 10 s (32 k-points, spin-polarised) and 12 s (160 k-points) on 4 vCPUs (Intel Xeon 6975P-C).", "r²SCAN relaxation (12 atoms, 32 k-points, 5 steps): 7 s on 4 vCPUs (AMD EPYC 9R45).", "r²SCAN single point with band energies, 2 runs (12 atoms, 32 k-points): 10 s (bands at 11 k-points) and 13 s (bands at 40 k-points) on 4 vCPUs (AMD EPYC).", "Together these used 3.5 vCPU-minutes."]}}